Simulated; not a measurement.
{"series": "Substitutional In at the perfect screw dislocation (glide set) in diamond-cubic elements", "what_changes": "the host", "about": "These values are gathered from the members' own records, and the series may have further members that aren't given here. A pair of members is compared in the methods that have both. The methods disagree on it if two put it in opposite orders, each by more than any stated margin, and it's otherwise too close to tell if one is within that margin. Signs are counted likewise. A percentage is null where the mean size is within the margin. Agreement between methods doesn't show that they're right.", "quantities": [{"quantity": "the binding energy at the best place found, with the Fermi level at mid-gap unless a note says otherwise, in eV (positive for attraction)", "methods_and_checks": ["Plane-wave PAW DFT, on periodic arrays of dislocations 1 to 4 nm apart. r²SCAN relaxed the structures, and the other methods are single points. This kind of calculation missed its small check against measurements. In Si, r²SCAN binds neutral O 44% and neutral B 90% more strongly than measured, and neutral Au 53% more weakly, though measurements average over sites. A weaker check of sites, mostly against images of nitride alloys, passed with 9 of 10: in eight cases in GaN, AlN and diamond (four from one experiment) r²SCAN puts the solute on the observed side of the core, as its size alone would, and in GaN it picks the dislocation that gathers more Al, but not the one that gathers more Mg. Binding energies in other hosts, and the charge levels, are unchecked."], "members": [{"member": "Si", "note": "Its charge is −1 at the core and −1 in the perfect crystal.", "r²SCAN": 0.54, "HSE06": 0.54, "dielectric-dependent r²SCAN hybrid": 0.53}, {"member": "Ge", "note": "Its charge is −1 at the core and −1 in the perfect crystal. Its Fermi level is 48% of the way up the gap. In r²SCAN the clean cell would itself take up charge at that Fermi level, so the neutral line isn't the true reference there. Its record lists other doubts.", "r²SCAN": 0.37, "HSE06": 0.39, "dielectric-dependent r²SCAN hybrid": 0.38}], "agreement": {"margin": 0.03, "all methods": {"on_each_member's_sign": {"agree": 2, "disagree": 0}, "on_each_pair's_order": {"agree": 1, "disagree": 0}}, "HSE06 against r²SCAN": {"on_each_member's_sign": {"agree": 2, "disagree": 0}, "on_each_pair's_order": {"agree": 1, "disagree": 0}, "mean_difference": 0.01, "mean_absolute_difference_as_percent_of_the_mean_size": 2.2, "mean_absolute_difference_in_changes_between_members_as_percent_of_their_mean_size": 11.8}, "dielectric-dependent r²SCAN hybrid against r²SCAN": {"on_each_member's_sign": {"agree": 2, "disagree": 0}, "on_each_pair's_order": {"agree": 1, "disagree": 0}, "mean_difference": 0.0, "mean_absolute_difference_as_percent_of_the_mean_size": 2.2, "mean_absolute_difference_in_changes_between_members_as_percent_of_their_mean_size": 11.8}}}]}